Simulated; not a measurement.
{"formula": "Sr3MgGa2", "space_group": "P4/mmm", "property": "orbital make-up of the electronic states", "method": {"name": "r²SCAN, with Löwdin's projections of the states", "program": "our DFT code", "known_error": "In our tests on 61 crystals, our DFT code and VASP agreed within 0.05 eV on a centre and 1 point on a share nine times in ten, but another choice of orbitals often changes a share by 10 to 60% of itself, and typically moves a centre by 0.1 eV, or by 0.3 for an early metal's d and 0.7 for a metal's p."}, "notes": ["Our DFT code projects the states on free atoms' orbitals, made orthogonal by Löwdin's method, and our own script averages over energy, so counts and shares are approximate.", "A shell's centre is the mean energy of the middle 80% of its filled states, over all its element's atoms, and its marks are the means around their 10% and 90% points. Its count includes its share of the bonds, so a formally empty shell has one too.", "Energies are from the Fermi level, and states are counted down to −17 eV. A shell may have gaps between its marks, so its centre is a mean and needn't be a level. Weight in a distant band can pull a mark far out, and the centre too.", "Densities of states are of both spins, and are converged to about 5%, except beside narrow peaks and in dips. Those at the Fermi level are averaged over about 0.1 eV, so beside a steep edge they take in its tail.", "The rest of the states lies in shells that aren't named, such as most elements' outer s, or in no orbital, as between the atoms. Most metals' empty p shells aren't projected on, so their neighbours' counts and shares take in part of that weight.", "The empty d shell of Sr is projected on for the shares, and not for the counts.", "The d shell of Sr is wide enough to take in part of the neighbours' states, so its weight at the Fermi level can be too high."], "values": {"filled_shells": {"Ga 4s": {"electrons_per_atom": 1.7, "centre_eV": -5.71, "lower_mark_eV": -6.5, "upper_mark_eV": -3.5}, "Ga 4p": {"electrons_per_atom": 2.8, "centre_eV": -1.13, "lower_mark_eV": -2.7, "upper_mark_eV": -0.3}}, "states_at_the_fermi_level_per_eV_per_atom": 0.63, "mean_states_per_eV_per_atom_in_ranges_from_the_fermi_level": {"−1.5 to 0 eV": 0.7, "−0.3 to 0 eV": 0.6, "0 to 0.3 eV": 0.58, "0 to 1.5 eV": 0.55}, "shares_at_the_fermi_level_percent": {"Sr 4d": 44, "Ga 4p": 38, "Ga 4s": 1, "the rest": 16}, "states_at_the_fermi_level_per_eV_per_atom_of_its_element": {"Sr 4d": 0.55, "Ga 4s": 0.024, "Ga 4p": 0.72}}, "structure": {"cell": {"a": 3.921, "c": 12.303}, "sites": [["Sr", "1a", 0, 0, 0], ["Sr", "2g", 0, 0, 0.3064], ["Mg", "1d", 0.5, 0.5, 0.5], ["Ga", "2h", 0.5, 0.5, 0.1568]], "relaxed_in": "r²SCAN", "starting_structure": "a calculated one from the Alexandria database"}, "ground_state": {"method": "r²SCAN", "program": "our DFT code", "energy_above_hull_meV_per_atom": 89, "magnetic_order": "none"}, "notes_on_the_results": {"notes": ["Within 1.5 eV of the Fermi level the density of states, per eV and atom and averaged over about 0.1 eV, is highest (0.90) at −0.75 eV. Within 1.5 eV of the Fermi level it is lowest (0.52) at +1.20 eV."]}, "run_times": {"this_property": ["Our DFT code, r²SCAN single point with density of states, 2 runs (6 atoms, 243 k-points, 1,734-point k-mesh for the density of states): 23 to 27 s each on 4 vCPUs (AMD EPYC).", "Of these, the runs added for the analysis of the shells (methods run: r²SCAN) used 1.8 vCPU-minutes.", "Of these, the runs added for the analysis of the Fermi level (methods run: r²SCAN) used 92 vCPU-seconds.", "A calculation may also rest on runs that weren't added for it."]}}